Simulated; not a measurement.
{"formula": "FeSb2O4", "space_group": "Pbam", "property": "the electronic and static permittivities, Born charges and optical vibrations at Γ", "method": {"name": "the dielectric response, starting from the crystal as relaxed in PBE", "program": "our DFT code", "run_in": "PBE", "as_run": ["Our DFT code calculated the response to a field and the vibrations at Γ by perturbation theory in PBE, for the relaxed crystal, in its magnetic order."], "by_quantity": ["birefringence: PBE, of the electrons alone, at long wavelengths; in size", "refractive index: PBE, of the electrons alone, at long wavelengths"], "in_general": "Perturbation theory gives the electronic permittivity and, except in most magnets, the Born charges. Where it can't take the ground state's functional, another stands in. Harmonic vibrations give the ions' part. Against measurements, r²SCAN's electronic permittivity was typically 5% off (HSE06's 2%), at worst 31% high or 66% low, and the top frequency 3%. Across 120 crystals, r²SCAN's static permittivity was typically 4% off below 20, and 21% above. Our DFT code gives the electrons' response and force constants. A repeat uses VASP. Our own scripts take slopes where runs give only forces or Berry phases, impose symmetry and sum rules, find the modes, and apply Gonze and Lee's formulas.", "caveats": ["In our tests r²SCAN's ε∞ was 7% above measurement in GaAs, but 29% in Cu₂O, whose band edge has d states."]}, "notes": ["Our DFT code calculated the response to a field and the vibrations at Γ by perturbation theory in PBE, for the relaxed crystal, in its magnetic order."], "caution": "Some of these results are doubtful; see the notes after them.", "values": {"electronic_permittivity": 6.98, "static_permittivity": 14.1, "refractive_index": 2.641, "birefringence": 0.302, "lowest_optical_vibration_at_Γ_in_cm⁻¹": 41, "highest_vibration_at_Γ_without_the_longitudinal_shift_in_cm⁻¹": 677, "highest_vibration_at_Γ_with_the_longitudinal_shift_in_cm⁻¹": 677}, "structure": {"cell": {"a": 8.57, "b": 8.945, "c": 5.877}, "sites": [["Fe", "4e", 0, 0, 0.223], ["Sb", "4g", 0.1573, 0.3276, 0], ["Sb", "4h", 0.178, 0.6758, 0.5], ["O", "4g", 0.1502, 0.1074, 0], ["O", "4h", 0.0959, 0.1373, 0.5], ["O", "8i", 0.1812, 0.8338, 0.249]], "relaxed_in": "PBE", "starting_structure": "a measured one from the Crystallography Open Database"}, "notes_on_the_results": {"notes": ["Electronic permittivity ε∞, with the ions held: 6.57 along a, 6.37 along b and 7.99 along c, with a mean of 6.98. Well below the gap and above the vibrations, the mean gives a refractive index of 2.641, and the birefringence is 0.302. In PBE, whose gaps are usually too narrow, the least direct gap is only 0.33 eV, so the index and the figures that follow from it may be too large. In our tests r²SCAN's ε∞ was 7% above measurement in GaAs, but 29% in Cu₂O, whose band edge has d states.", "Born charges in e, as means over directions: Fe +2.43 (principal values +2.23, +2.37 and +2.70), Sb1 +2.93 (principal values +2.19, +3.18 and +3.41), Sb2 +3.24 (principal values +2.05, +3.76 and +3.92), O1 −1.89 (principal values −3.21, −1.25 and −1.21), O2 −2.37 (principal values −3.33, −2.30 and −1.47), O3 −2.17 (principal values −3.44, −2.14 and −0.94).", "Static permittivity, with the ions free and the cell held: 11.7 along a, 12.4 along b and 18.1 along c, with a mean of 14.1. Of the 7.10 that the ions add to the mean, 1.37 comes from the vibration at 83 cm⁻¹ (kinetic energy 51% O, 27% Fe and 23% Sb), 1.02 from that at 267 cm⁻¹ (82% O and 18% Fe) and 0.65 from that at 528 cm⁻¹ (93% O). The lowest vibration that adds 0.1 or more is at 70 cm⁻¹ (80% Sb and 13% O), and adds 0.39. The polar vibrations' mean frequency, weighted by what each adds and taken over inverse squares, is 129 cm⁻¹.", "Optical vibrations at Γ, without the longitudinal shift, run from 41 to 677 cm⁻¹, and number 81. The lowest one's kinetic energy is 83% Sb and 16% O, and the highest one's 93% O. With the field that a long polar wave brings, the polar vibrations reach 657 cm⁻¹ at most, so the highest frequency is still the 677 of one that isn't polar."], "on_the_method": {"caveats": ["In PBE, whose gaps are usually too narrow, the least direct gap is only 0.33 eV, so the index and the figures that follow from it may be too large."]}}, "run_times": {"this_calculation": ["Our DFT code, PBE DFPT Γ-point phonons, permittivity and Born charges with their ground state (28 atoms, 90 k-points, 360-point k-mesh for the field's response in a reduced basis, spin-polarised): 76 min on 32 vCPUs (AMD EPYC)."]}}